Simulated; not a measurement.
{"formula": "La3BiAs", "space_group": "Pnma", "property": "relaxed structure and formation energy", "method": {"name": "r²SCAN+rVV10", "program": "dft", "known_error": "On compounds with a large volume per atom in our tests, it missed measured formation enthalpies by 0.06 eV per atom and volumes by 1.7% on average. Its competing phases and elements may have used any of our builds. Put on one zero, their energies agreed within 0.13 meV per atom in nine of ten, but about one magnetic run in fifty ended in another state."}, "notes": ["The values with spin–orbit coupling rest on a further run, with no atom moved and the spins started along c. All the others leave it out.", "The hull is built from a list of measured and predicted phases of these elements, in the same method. Most of those were relaxed by a learned potential and then loosely by DFT, which in a few left the potential's cell as it was.", "Without spin–orbit coupling, which lowers free atoms of Tl, Pb, Bi and Po, the cohesive energy is too high.", "The states at the Fermi level are averaged over about 0.1 eV.", "A label such as La1 counts that element's sites, in the structure's order.", "The formation energy is relative to double hcp La, rhombohedral Bi and grey As.", "Our list of phases has no other structure of this formula, so none was compared.", "r²SCAN+rVV10 can give a metal moments that are too large, or that the real one lacks, and can choose the wrong order."], "caution": "Some of these results are doubtful; see the notes after them.", "structure": {"cell": {"a": 8.924, "b": 4.503, "c": 16.065}, "sites": [["La", "4c", 0.0255, 0.25, 0.1094], ["La", "4c", 0.1492, 0.25, 0.5204], ["La", "4c", 0.3105, 0.25, 0.7803], ["Bi", "4c", 0.4135, 0.25, 0.1785], ["As", "4c", 0.18, 0.25, 0.9453]], "relaxed_in": "r²SCAN+rVV10", "before_relaxation": {"source": "a calculated one from the Alexandria database", "space_group": "Pnma", "cell": {"a": 8.939, "b": 4.51, "c": 16.242}, "sites": [["La", "4c", 0.0233, 0.25, 0.1088], ["La", "4c", 0.1502, 0.25, 0.5248], ["La", "4c", 0.3153, 0.25, 0.7826], ["Bi", "4c", 0.4059, 0.25, 0.1816], ["As", "4c", 0.1826, 0.25, 0.9462]]}}, "values": {"formation_energy_eV_per_atom": -1.247, "energy_above_hull_meV_per_atom": 44, "cohesive_energy_eV_per_atom": 4.91, "band_gap_eV": 0.0, "states_at_fermi_level_per_eV_per_atom": 0.51, "unenhanced_sommerfeld_coefficient_mJ_per_K2_per_mol_of_atoms": 1.2, "density_g_per_cm3": 7.21, "volume_Å3_per_atom": 32.28, "magnetic_order": "ferromagnetic", "kind_of_order_is_decided_in_this_method": false, "net_moment_μB_per_formula_unit": 0.93, "formation_energy_with_spin_orbit_eV_per_atom": -1.238, "band_gap_with_spin_orbit_eV": 0.0, "states_at_fermi_level_with_spin_orbit_per_eV_per_atom": 0.52, "dimensions_of_bonding": 3, "is_polar": false, "nearest_neighbours_Å": {"La–As": 2.89, "La–Bi": 3.4}, "neighbours": {"La1": "3 As (1 at 2.98 and 2 at 3.03 Å), 2 Bi at 3.55 and 3.64 Å and 5 La (2 at 3.84, 2 at 3.94 and 1 at 3.95 Å)", "La2": "2 As at 2.97 Å (98° apart), 3 Bi (2 at 3.44 and 1 at 3.83 Å) and 5 La (2 at 3.55, 2 at 3.94 and 1 at 3.95 Å)", "La3": "1 As at 2.89 Å, 4 Bi (2 at 3.40 and 2 at 3.43 Å) and 2 La at 3.84 Å", "Bi": "9 La at 3.40 to 3.83 Å", "As": "6 La at 2.89 to 3.03 Å [AsLa₆ octahedron, angles 82 to 100°]"}, "lowest_mixture_of_other_formulas": [{"formula": "La6BiAs4", "space_group": "Cmcm", "share_of_atoms": 0.55, "formation_energy_eV_per_atom": -1.588, "structure_is_from": "Alexandria"}, {"formula": "La2Bi", "space_group": "I4/mmm", "share_of_atoms": 0.45, "formation_energy_eV_per_atom": -0.93, "structure_is_from": "the Materials Project"}], "energy_above_that_mixture_meV_per_atom": 44}, "notes_on_the_results": {"notes": ["DFT reaches this structure both by itself and after a learned potential has taken the relaxation's first steps. No distortion of lower symmetry was looked for, except any that an order of spins or orbitals brings, so the crystal may be unstable against one.", "Through its 3 As, La1 shares edges with 3 La, and corners with 9 La (La–As–La 83 to 176°). Through its 2 As, La2 shares an edge with 1 La, and corners with 8 La (La–As–La 83 to 171°). Through its 1 As, La3 shares corners with 5 La (La–As–La 89 to 176°). That count leaves out Bi.", "The magnetic order is undecided, since a rougher run with opposed spins, which are slight within the atomic spheres, ended near or below parallel spins and wasn't followed up."]}, "run_times": {"relaxation_and_ground_state": ["The learned potential PET-MAD, first guess at the structure, which DFT may not use (20 atoms): 12 s on 4 vCPUs (AMD EPYC).", "r²SCAN+rVV10 single point, 2 runs (20 atoms, 16 k-points, spin-polarised): 65 to 77 s each on 4 vCPUs (Intel Xeon).", "r²SCAN+rVV10 single point, 11 runs: from 26 s (20 atoms, 60 k-points, spin-polarised, light settings) to 1.8 min (40 atoms, 32 k-points, spin-polarised, light settings) on 16 vCPUs (Intel Xeon), summing to 11 min.", "r²SCAN+rVV10 relaxation, 3 runs (20 atoms): from 60 s (64 k-points, 9 steps) to 8.7 min (64 k-points, spin-polarised, 10 steps) on 16 vCPUs (Intel Xeon), summing to 11 min.", "r²SCAN+rVV10 single point with band energies (20 atoms, 128 k-points, bands at 102 k-points, spin-polarised): 3.0 min on 16 vCPUs (Intel Xeon).", "r²SCAN+rVV10 single point with density of states (20 atoms, 32 k-points, 256-point k-mesh for the density of states, spin-polarised): 84 s on 16 vCPUs (Intel Xeon).", "r²SCAN+rVV10+SOC single point with density of states (20 atoms, 32 k-points, 256-point k-mesh for the density of states): 5.8 min on 16 vCPUs (Intel Xeon).", "Together these used 8.8 vCPU-hours."]}}